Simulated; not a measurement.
{"formula": "Mg2AsI", "space_group": "R-3m", "property": "band gap", "method": {"name": "HSE06, without phonons or spin–orbit coupling, but for the values that name the coupling", "program": "dft", "known_error": "In our tests on 150 semiconductors to which it gave 1 to 4 eV, HSE06 missed the measured gap by 0.3 eV on average, and was up to about 1 eV too narrow in ionic ones."}, "notes": ["The change that spin–orbit coupling makes to the gap is from HSE06 made self-consistent with it.", "In our tests on 16 gaps under 4 eV, HSE06 with the coupling was 0.2 eV narrower than measured on average, and it can be 1 eV narrower in an ionic crystal.", "Coordinates of k are in the reciprocal axes of the conventional cell."], "values": {"band_gap_eV": 1.22, "gap_type": "indirect", "valence_top_at": "Γ", "conduction_bottom_at": "zone-boundary point k = (0, 0.5, 1)", "least_direct_gap_eV": 1.95, "least_direct_gap_at": "zone-boundary point k = (0, 0.5, 1)", "band_gap_with_spin_orbit_eV": 1.11, "least_direct_gap_with_spin_orbit_eV": 1.89}, "structure": {"cell": {"a": 4.076, "c": 20.617}, "sites": [["Mg", "6c", 0, 0, 0.2744], ["As", "3a", 0, 0, 0], ["I", "3b", 0, 0, 0.5]], "relaxed_in": "r²SCAN+rVV10", "starting_structure": "a calculated one from the Alexandria database"}, "ground_state": {"method": "r²SCAN+rVV10", "program": "dft", "energy_above_hull_meV_per_atom": 68, "band_gap_eV": 1.07, "band_gap_with_spin_orbit_eV": 0.98, "magnetic_order": "none"}, "run_times": {"this_property": ["HSE06 single point with band energies (4 atoms, 196 k-points, bands at 1 k-point): 12 s on 16 vCPUs (Intel Xeon).", "HSE06 single point (4 atoms, 32 k-points): 5 s on 16 vCPUs (Intel Xeon).", "HSE06+SOC single point (4 atoms, 32 k-points): 17 s on 16 vCPUs (Intel Xeon).", "Together these used 9.1 vCPU-minutes."]}}